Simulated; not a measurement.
{"material": "amorphous B₀.₈Al₀.₂O₁.₅ on GaN", "family": "amorphous insulators on GaN and silicon carbide", "design": {"channel": "GaN", "host": "B", "guest": "Al", "share": 0.2, "nitrogen": 0}, "what": "one periodic stack of amorphous B₀.₈Al₀.₂O₁.₅ and GaN(0001), with two interfaces", "formula": "Al11Ga120B43H18N120O90", "method": "Quenched from the melt with the learned potential PET-MAD, and partly relaxed in r²SCAN with the channel's inner planes held. The barriers use this stack's line-up, HSE06 edges for the channel, and dielectric-dependent PBE0 edges for the vibrating glass. The channel is two mirrored halves, whose backs are capped with hydrogen and face each other across a gap.", "check_against_measurements": {"summary": "Barriers for holes were compared with 18 photoemission values from three groups, mostly of simple oxides on GaN. A change of insulator within one group's values was 0.63 eV off, against 1.03 eV for predicting no change, but among the metal oxides alone it was hardly better than predicting no change. Barriers for electrons failed the same check (1.6 eV off, no better than no change), and oxynitrides, the interface's own dipole and the other properties are unchecked.", "properties": {"barrier for holes": {"bar": "missed, with an error in a change of 0.63 eV, where 0.5 was allowed and predicting no change gives 1.03", "least_change_taken_as_resolved": "0.65 eV"}}, "failed": {"barrier for electrons": "an error in a change of 1.63 eV, against a bar of 0.50 and 1.60 for predicting no change"}}, "known_limit": "Against 12 measured cases on GaN and SiC, ten of this method's conduction edges were within about 0.8 eV, as often high as low. MgO's was about 3 eV too low, and that of an oxide of Al and Ti 1.5 eV too high. So a change in the barrier for electrons between insulators was no better than predicting none.", "caveats": ["By our own rule, a cell is partly crystallised if its cations' strongest Bragg peak is over half a perfect crystal's. Glassy ones have 0.15 to 0.4 of it, and some lie between.", "The hybrid's gaps of these glasses can miss those of real films by about 2 eV either way. Silica's is 9.9 eV against a measured 8.9 (Afanas'ev and Stesmans, 2000), and MgO's barriers on GaN are 2.3 eV for holes and 0.1 for electrons, against a measured 1.2 and 2.8 (Supardan and colleagues, 2019)."], "quench_ps": 13.8, "partly_crystallised": false, "strongest_bragg_peak_of_the_cations": 0.169, "barriers_ev": {"electrons": 5.047, "holes": 1.115}, "r2scan_gap_at_one_k_point_ev": 0.579, "largest_force_left_ev_angstrom": 0.084, "structure_from_learned_potential": {"lattice_angstrom": [[9.567, 5.524, 0.0], [-9.567, 5.524, 0.0], [0.0, 0.0, 49.783]], "sites_fractional": [["Ga", 0.998, 0.5019, 0.5555], ["Ga", 0.1565, 0.8346, 0.5651], ["Ga", 0.0053, 0.002, 0.563], ["Ga", 0.166, 0.3405, 0.5603], ["Ga", 0.3345, 0.6666, 0.5628], ["Ga", 0.3314, 0.1659, 0.564], ["Ga", 0.506, 0.505, 0.5637], ["Ga", 0.6676, 0.8302, 0.5614], ["Ga", 0.4971, 0.995, 0.5649], ["Ga", 0.6666, 0.3344, 0.5642], ["Ga", 0.8326, 0.6681, 0.5612], ["Ga", 0.8378, 0.167, 0.5641], ["N", 0.1679, 0.67, 0.5511], ["N", 0.3292, 0.9948, 0.5519], ["N", 0.1694, 0.1752, 0.5506], ["N", 0.336, 0.5024, 0.5504], ["N", 0.4985, 0.8314, 0.5502], ["N", 0.5015, 0.3366, 0.5508], ["N", 0.6682, 0.6654, 0.5487], ["N", 0.8362, 0.0, 0.5511], ["N", 0.6666, 0.1633, 0.5526], ["N", 0.8314, 0.4998, 0.5491], ["N", 0.9979, 0.8329, 0.5489], ["N", 0.9976, 0.3351, 0.5487], ["Ga", 0.169, 0.6696, 0.5108], ["Ga", 0.3329, 0.9991, 0.5122], ["Ga", 0.1677, 0.1673, 0.5112], ["Ga", 0.3349, 0.5008, 0.5111], ["Ga", 0.5, 0.8336, 0.5112], ["Ga", 0.5003, 0.3343, 0.5118], ["Ga", 0.6665, 0.666, 0.5105], ["Ga", 0.834, 0.9997, 0.5115], ["Ga", 0.6664, 0.166, 0.5123], ["Ga", 0.8308, 0.4997, 0.5101], ["Ga", 0.0001, 0.8333, 0.5107], ["Ga", 0.9992, 0.3318, 0.5097], ["N", 0.0, 0.5, 0.4986], ["N", 0.1667, 0.8333, 0.4986], ["N", 0.0, 0.0, 0.4986], ["N", 0.1667, 0.3333, 0.4986], ["N", 0.3333, 0.6667, 0.4986], ["N", 0.3333, 0.1667, 0.4986], ["N", 0.5, 0.5, 0.4986], ["N", 0.6667, 0.8333, 0.4986], ["N", 0.5, 0.0, 0.4986], ["N", 0.6667, 0.3333, 0.4986], ["N", 0.8333, 0.6667, 0.4986], ["N", 0.8333, 0.1667, 0.4986], ["Ga", 0.0, 0.5, 0.4593], ["Ga", 0.1667, 0.8333, 0.4593], ["Ga", 0.0, 0.0, 0.4593], ["Ga", 0.1667, 0.3333, 0.4593], ["Ga", 0.3333, 0.6667, 0.4593], ["Ga", 0.3333, 0.1667, 0.4593], ["Ga", 0.5, 0.5, 0.4593], ["Ga", 0.6667, 0.8333, 0.4593], ["Ga", 0.5, 0.0, 0.4593], ["Ga", 0.6667, 0.3333, 0.4593], ["Ga", 0.8333, 0.6667, 0.4593], ["Ga", 0.8333, 0.1667, 0.4593], ["N", 0.1667, 0.6667, 0.4464], ["N", 0.3333, 1.0, 0.4464], ["N", 0.1667, 0.1667, 0.4464], ["N", 0.3333, 0.5, 0.4464], ["N", 0.5, 0.8333, 0.4464], ["N", 0.5, 0.3333, 0.4464], ["N", 0.6667, 0.6667, 0.4464], ["N", 0.8333, 1.0, 0.4464], ["N", 0.6667, 0.1667, 0.4464], ["N", 0.8333, 0.5, 0.4464], ["N", 0.0, 0.8333, 0.4464], ["N", 1.0, 0.3333, 0.4464], ["Ga", 0.1667, 0.6667, 0.4071], ["Ga", 0.3333, 1.0, 0.4071], ["Ga", 0.1667, 0.1667, 0.4071], ["Ga", 0.3333, 0.5, 0.4071], ["Ga", 0.5, 0.8333, 0.4071], ["Ga", 0.5, 0.3333, 0.4071], ["Ga", 0.6667, 0.6667, 0.4071], ["Ga", 0.8333, 1.0, 0.4071], ["Ga", 0.6667, 0.1667, 0.4071], ["Ga", 0.8333, 0.5, 0.4071], ["Ga", 0.0, 0.8333, 0.4071], ["Ga", 1.0, 0.3333, 0.4071], ["N", 0.0, 0.5, 0.3942], ["N", 0.1667, 0.8333, 0.3942], ["N", 0.0, 0.0, 0.3942], ["N", 0.1667, 0.3333, 0.3942], ["N", 0.3333, 0.6667, 0.3942], ["N", 0.3333, 0.1667, 0.3942], ["N", 0.5, 0.5, 0.3942], ["N", 0.6667, 0.8333, 0.3942], ["N", 0.5, 0.0, 0.3942], ["N", 0.6667, 0.3333, 0.3942], ["N", 0.8333, 0.6667, 0.3942], ["N", 0.8333, 0.1667, 0.3942], ["Ga", 0.0, 0.5, 0.3549], ["Ga", 0.1667, 0.8333, 0.3549], ["Ga", 0.0, 0.0, 0.3549], ["Ga", 0.1667, 0.3333, 0.3549], ["Ga", 0.3333, 0.6667, 0.3549], ["Ga", 0.3333, 0.1667, 0.3549], ["Ga", 0.5, 0.5, 0.3549], ["Ga", 0.6667, 0.8333, 0.3549], ["Ga", 0.5, 0.0, 0.3549], ["Ga", 0.6667, 0.3333, 0.3549], ["Ga", 0.8333, 0.6667, 0.3549], ["Ga", 0.8333, 0.1667, 0.3549], ["N", 0.1667, 0.6667, 0.3421], ["N", 0.3333, 1.0, 0.3421], ["N", 0.1667, 0.1667, 0.3421], ["N", 0.3333, 0.5, 0.3421], ["N", 0.5, 0.8333, 0.3421], ["N", 0.5, 0.3333, 0.3421], ["N", 0.6667, 0.6667, 0.3421], ["N", 0.8333, 1.0, 0.3421], ["N", 0.6667, 0.1667, 0.3421], ["N", 0.8333, 0.5, 0.3421], ["N", 0.0, 0.8333, 0.3421], ["N", 1.0, 0.3333, 0.3421], ["H", 0.3333, 1.0, 0.3216], ["H", 0.1667, 0.1667, 0.3216], ["H", 0.3333, 0.5, 0.3216], ["H", 0.5, 0.8333, 0.3216], ["H", 0.6667, 0.6667, 0.3216], ["H", 0.6667, 0.1667, 0.3216], ["H", 0.8333, 0.5, 0.3216], ["H", 0.0, 0.8333, 0.3216], ["H", 1.0, 0.3333, 0.3216], ["Ga", 0.9958, 0.4978, 0.0014], ["Ga", 0.1649, 0.8363, 0.9993], ["Ga", 0.0144, 0.0037, 0.999], ["Ga", 0.1691, 0.3366, 0.9995], ["Ga", 0.3374, 0.6709, 0.9999], ["Ga", 0.3183, 0.1595, 0.998], ["Ga", 0.503, 0.4995, 0.0004], ["Ga", 0.6709, 0.8337, 0.9993], ["Ga", 0.5009, 0.997, 0.0033], ["Ga", 0.6636, 0.328, 0.0027], ["Ga", 0.836, 0.6632, 0.9997], ["Ga", 0.8312, 0.1636, 0.9988], ["N", 0.1643, 0.6665, 0.012], ["N", 0.3323, 0.9998, 0.0127], ["N", 0.1674, 0.1745, 0.0143], ["N", 0.3375, 0.5051, 0.012], ["N", 0.5048, 0.8334, 0.0139], ["N", 0.4942, 0.3271, 0.0136], ["N", 0.6712, 0.6667, 0.0122], ["N", 0.8416, 0.0013, 0.0108], ["N", 0.6663, 0.1634, 0.0138], ["N", 0.829, 0.4951, 0.0137], ["N", 0.9987, 0.8309, 0.013], ["N", 0.9993, 0.3328, 0.012], ["Ga", 0.1666, 0.6673, 0.0518], ["Ga", 0.3326, 0.0008, 0.052], ["Ga", 0.1673, 0.1678, 0.0525], ["Ga", 0.334, 0.5005, 0.0517], ["Ga", 0.5009, 0.8328, 0.0527], ["Ga", 0.4982, 0.3319, 0.0522], ["Ga", 0.6675, 0.6667, 0.0517], ["Ga", 0.8352, 0.0003, 0.0511], ["Ga", 0.6671, 0.1664, 0.0529], ["Ga", 0.8328, 0.4999, 0.0527], ["Ga", 1.0, 0.8333, 0.052], ["Ga", 0.0003, 0.3328, 0.0517], ["N", 0.0, 0.5, 0.065], ["N", 0.1667, 0.8333, 0.065], ["N", 0.0, 0.0, 0.065], ["N", 0.1667, 0.3333, 0.065], ["N", 0.3333, 0.6667, 0.065], ["N", 0.3333, 0.1667, 0.065], ["N", 0.5, 0.5, 0.065], ["N", 0.6667, 0.8333, 0.065], ["N", 0.5, 0.0, 0.065], ["N", 0.6667, 0.3333, 0.065], ["N", 0.8333, 0.6667, 0.065], ["N", 0.8333, 0.1667, 0.065], ["Ga", 0.0, 0.5, 0.1043], ["Ga", 0.1667, 0.8333, 0.1043], ["Ga", 0.0, 0.0, 0.1043], ["Ga", 0.1667, 0.3333, 0.1043], ["Ga", 0.3333, 0.6667, 0.1043], ["Ga", 0.3333, 0.1667, 0.1043], ["Ga", 0.5, 0.5, 0.1043], ["Ga", 0.6667, 0.8333, 0.1043], ["Ga", 0.5, 0.0, 0.1043], ["Ga", 0.6667, 0.3333, 0.1043], ["Ga", 0.8333, 0.6667, 0.1043], ["Ga", 0.8333, 0.1667, 0.1043], ["N", 0.1667, 0.6667, 0.1172], ["N", 0.3333, 1.0, 0.1172], ["N", 0.1667, 0.1667, 0.1172], ["N", 0.3333, 0.5, 0.1172], ["N", 0.5, 0.8333, 0.1172], ["N", 0.5, 0.3333, 0.1172], ["N", 0.6667, 0.6667, 0.1172], ["N", 0.8333, 1.0, 0.1172], ["N", 0.6667, 0.1667, 0.1172], ["N", 0.8333, 0.5, 0.1172], ["N", 0.0, 0.8333, 0.1172], ["N", 1.0, 0.3333, 0.1172], ["Ga", 0.1667, 0.6667, 0.1565], ["Ga", 0.3333, 1.0, 0.1565], ["Ga", 0.1667, 0.1667, 0.1565], ["Ga", 0.3333, 0.5, 0.1565], ["Ga", 0.5, 0.8333, 0.1565], ["Ga", 0.5, 0.3333, 0.1565], ["Ga", 0.6667, 0.6667, 0.1565], ["Ga", 0.8333, 1.0, 0.1565], ["Ga", 0.6667, 0.1667, 0.1565], ["Ga", 0.8333, 0.5, 0.1565], ["Ga", 0.0, 0.8333, 0.1565], ["Ga", 1.0, 0.3333, 0.1565], ["N", 0.0, 0.5, 0.1694], ["N", 0.1667, 0.8333, 0.1694], ["N", 0.0, 0.0, 0.1694], ["N", 0.1667, 0.3333, 0.1694], ["N", 0.3333, 0.6667, 0.1694], ["N", 0.3333, 0.1667, 0.1694], ["N", 0.5, 0.5, 0.1694], ["N", 0.6667, 0.8333, 0.1694], ["N", 0.5, 0.0, 0.1694], ["N", 0.6667, 0.3333, 0.1694], ["N", 0.8333, 0.6667, 0.1694], ["N", 0.8333, 0.1667, 0.1694], ["Ga", 0.0, 0.5, 0.2087], ["Ga", 0.1667, 0.8333, 0.2087], ["Ga", 0.0, 0.0, 0.2087], ["Ga", 0.1667, 0.3333, 0.2087], ["Ga", 0.3333, 0.6667, 0.2087], ["Ga", 0.3333, 0.1667, 0.2087], ["Ga", 0.5, 0.5, 0.2087], ["Ga", 0.6667, 0.8333, 0.2087], ["Ga", 0.5, 0.0, 0.2087], ["Ga", 0.6667, 0.3333, 0.2087], ["Ga", 0.8333, 0.6667, 0.2087], ["Ga", 0.8333, 0.1667, 0.2087], ["N", 0.1667, 0.6667, 0.2215], ["N", 0.3333, 1.0, 0.2215], ["N", 0.1667, 0.1667, 0.2215], ["N", 0.3333, 0.5, 0.2215], ["N", 0.5, 0.8333, 0.2215], ["N", 0.5, 0.3333, 0.2215], ["N", 0.6667, 0.6667, 0.2215], ["N", 0.8333, 1.0, 0.2215], ["N", 0.6667, 0.1667, 0.2215], ["N", 0.8333, 0.5, 0.2215], ["N", 0.0, 0.8333, 0.2215], ["N", 1.0, 0.3333, 0.2215], ["H", 0.3333, 1.0, 0.242], ["H", 0.1667, 0.1667, 0.242], ["H", 0.3333, 0.5, 0.242], ["H", 0.5, 0.8333, 0.242], ["H", 0.6667, 0.6667, 0.242], ["H", 0.6667, 0.1667, 0.242], ["H", 0.8333, 0.5, 0.242], ["H", 0.0, 0.8333, 0.242], ["H", 1.0, 0.3333, 0.242], ["O", 0.0617, 0.9187, 0.9183], ["O", 0.0584, 0.6229, 0.7137], ["O", 0.5325, 0.2526, 0.8277], ["O", 0.4028, 0.2182, 0.9617], ["O", 0.408, 0.179, 0.5966], ["B", 0.5268, 0.3489, 0.9628], ["O", 0.8891, 0.337, 0.8224], ["O", 0.848, 0.8145, 0.8959], ["O", 0.6434, 0.8193, 0.9637], ["O", 0.7045, 0.5808, 0.7111], ["O", 0.7187, 0.3693, 0.5993], ["B", 0.0261, 0.5232, 0.6943], ["B", 0.622, 0.7637, 0.6581], ["O", 0.0427, 0.3262, 0.929], ["O", 0.5714, 0.6558, 0.7357], ["B", 0.4944, 0.9752, 0.71], ["O", 0.2174, 0.3061, 0.6688], ["B", 0.4997, 0.644, 0.867], ["B", 0.721, 0.5211, 0.7766], ["B", 0.2514, 0.1738, 0.735], ["O", 0.6408, 0.7235, 0.8715], ["O", 0.2939, 0.1418, 0.6764], ["O", 0.8495, 0.6669, 0.5975], ["O", 0.0994, 0.7491, 0.6014], ["O", 0.9877, 0.1265, 0.8315], ["B", 0.3022, 0.4986, 0.8995], ["B", 0.7153, 0.8345, 0.9413], ["B", 0.5519, 0.3491, 0.8095], ["B", 0.8976, 0.9224, 0.6524], ["B", 0.3442, 0.842, 0.9612], ["O", 0.1566, 0.1011, 0.8044], ["O", 0.5501, 0.9451, 0.6447], ["B", 0.2152, 0.11, 0.7803], ["B", 0.4282, 0.4809, 0.798], ["O", 0.2528, 0.021, 0.7691], ["O", 0.7342, 0.0582, 0.8022], ["O", 0.8196, 0.3501, 0.9146], ["O", 0.2802, 0.4096, 0.9201], ["O", 0.0401, 0.2298, 0.7902], ["O", 0.037, 0.2711, 0.6388], ["B", 0.2823, 0.2358, 0.6598], ["Al", 0.4502, 0.2149, 0.6982], ["O", 0.5137, 0.5468, 0.5997], ["O", 0.2277, 0.2116, 0.7617], ["O", 0.3257, 0.2537, 0.6336], ["O", 0.4217, 0.0806, 0.8757], ["O", 0.5636, 0.7347, 0.6817], ["O", 0.266, 0.7866, 0.6375], ["B", 0.9238, 0.4911, 0.9056], ["O", 0.1586, 0.9293, 0.6335], ["B", 0.162, 0.8788, 0.765], ["O", 0.0844, 0.4408, 0.6956], ["B", 0.0777, 0.9674, 0.6179], ["B", 0.8813, 0.5667, 0.66], ["B", 0.1226, 0.5371, 0.8743], ["O", 0.2083, 0.5448, 0.8944], ["O", 0.4989, 0.8718, 0.7187], ["Al", 0.8894, 0.1902, 0.8138], ["O", 0.6361, 0.3141, 0.9627], ["O", 0.4212, 0.543, 0.8853], ["Al", 0.9882, 0.5029, 0.8314], ["O", 0.5561, 0.8313, 0.8088], ["B", 0.4258, 0.2314, 0.6217], ["B", 0.1622, 0.3605, 0.6514], ["B", 0.5139, 0.7058, 0.8195], ["O", 0.9682, 0.6265, 0.8158], ["O", 0.5444, 0.4753, 0.9651], ["B", 0.0676, 0.1509, 0.8101], ["B", 0.9294, 0.5805, 0.9512], ["Al", 0.9022, 0.3152, 0.9448], ["O", 0.3158, 0.6393, 0.6015], ["O", 0.7568, 0.8381, 0.6504], ["O", 0.6448, 0.7917, 0.9171], ["O", 0.3118, 0.471, 0.7871], ["O", 0.6531, 0.8012, 0.5971], ["B", 0.4364, 0.0896, 0.9014], ["B", 0.954, 0.6754, 0.6117], ["B", 0.5762, 0.0209, 0.6226], ["B", 0.9643, 0.6845, 0.7925], ["O", 0.4399, 0.3637, 0.8014], ["O", 0.4678, 0.9789, 0.964], ["Al", 0.4859, 0.7031, 0.713], ["O", 0.1431, 0.5485, 0.848], ["O", 0.4927, 0.0811, 0.7013], ["B", 0.0236, 0.274, 0.612], ["B", 0.1855, 0.4732, 0.7165], ["O", 0.6985, 0.258, 0.8727], ["Al", 0.1222, 0.9993, 0.6919], ["O", 0.1443, 0.3928, 0.5981], ["O", 0.3458, 0.7244, 0.9644], ["O", 0.8598, 0.8916, 0.9412], ["O", 0.0787, 0.81, 0.7857], ["B", 0.6796, 0.5021, 0.6889], ["B", 0.1707, 0.3575, 0.9382], ["B", 0.7096, 0.7754, 0.8949], ["B", 0.238, 0.5118, 0.6137], ["O", 0.9844, 0.5102, 0.8815], ["B", 0.5715, 0.6786, 0.6096], ["O", 0.4466, 0.6631, 0.8442], ["O", 0.9616, 0.9628, 0.627], ["O", 0.3121, 0.5828, 0.7117], ["O", 0.126, 0.8455, 0.6953], ["B", 0.7009, 0.258, 0.8986], ["O", 0.9482, 0.5917, 0.9235], ["O", 0.569, 0.0132, 0.837], ["O", 0.1472, 0.0248, 0.9725], ["O", 0.8958, 0.6628, 0.9647], ["O", 0.523, 0.6983, 0.6352], ["O", 0.9559, 0.6308, 0.6367], ["O", 0.3513, 0.0456, 0.9239], ["O", 0.8555, 0.6316, 0.7746], ["B", 0.9251, 0.8754, 0.9186], ["Al", 0.4194, 0.7901, 0.628], ["B", 0.6489, 0.2649, 0.6172], ["O", 0.2175, 0.8418, 0.9601], ["O", 0.2406, 0.494, 0.6404], ["O", 0.9238, 0.1806, 0.5966], ["O", 0.1366, 0.0819, 0.722], ["O", 0.7964, 0.1739, 0.9635], ["O", 0.114, 0.0011, 0.5915], ["O", 0.4858, 0.9394, 0.6009], ["Al", 0.1793, 0.3442, 0.7686], ["O", 0.1964, 0.3371, 0.9639], ["Al", 0.1843, 0.9674, 0.9423], ["O", 0.6746, 0.1558, 0.6172], ["B", 0.62, 0.9707, 0.8166], ["O", 0.5806, 0.169, 0.9143], ["B", 0.6353, 0.5807, 0.7345], ["Al", 0.5046, 0.1387, 0.9482], ["O", 0.1673, 0.8211, 0.7413], ["O", 0.5472, 0.2607, 0.6342], ["B", 0.1149, 0.7644, 0.7165], ["O", 0.9544, 0.4786, 0.9631], ["O", 0.5784, 0.3686, 0.6858], ["O", 0.9328, 0.4969, 0.674], ["O", 0.144, 0.3891, 0.7381], ["Al", 0.5561, 0.1498, 0.85], ["O", 0.6811, 0.4317, 0.7978], ["O", 0.5352, 0.6091, 0.8062], ["O", 0.3843, 0.2393, 0.7273], ["O", 0.6328, 0.5008, 0.7559], ["O", 0.7651, 0.5691, 0.6663], ["B", 0.1818, 0.823, 0.6266], ["O", 0.9756, 0.9684, 0.6743]]}, "structure_after_r2scan": {"lattice_angstrom": [[9.567, 5.524, 0.0], [-9.567, 5.524, 0.0], [0.0, 0.0, 49.783]], "sites_fractional": [["Ga", 0.9975, 0.5007, 0.557], ["Ga", 0.1555, 0.8333, 0.5655], ["Ga", 0.0061, 0.0012, 0.5635], ["Ga", 0.1654, 0.3382, 0.5624], ["Ga", 0.3339, 0.6641, 0.5637], ["Ga", 0.331, 0.1643, 0.5648], ["Ga", 0.505, 0.5021, 0.564], ["Ga", 0.6658, 0.8282, 0.562], ["Ga", 0.4952, 0.9925, 0.5655], ["Ga", 0.6664, 0.3322, 0.565], ["Ga", 0.8312, 0.6662, 0.5613], ["Ga", 0.8381, 0.1658, 0.5656], ["N", 0.1678, 0.669, 0.5516], ["N", 0.3286, 0.9939, 0.5521], ["N", 0.1693, 0.1745, 0.5508], ["N", 0.3344, 0.4999, 0.5508], ["N", 0.497, 0.8294, 0.5504], ["N", 0.5021, 0.3348, 0.5509], ["N", 0.6671, 0.6643, 0.5488], ["N", 0.8359, 0.9987, 0.5518], ["N", 0.6664, 0.161, 0.553], ["N", 0.8309, 0.4979, 0.5494], ["N", 0.9974, 0.8317, 0.5491], ["N", 0.9981, 0.3342, 0.5497], ["Ga", 0.169, 0.6694, 0.5113], ["Ga", 0.3328, 0.999, 0.5125], ["Ga", 0.1679, 0.1678, 0.5116], ["Ga", 0.3343, 0.5002, 0.5116], ["Ga", 0.4995, 0.8333, 0.5115], ["Ga", 0.5005, 0.3341, 0.5121], ["Ga", 0.6663, 0.666, 0.5107], ["Ga", 0.834, 0.9997, 0.512], ["Ga", 0.6664, 0.1655, 0.5128], ["Ga", 0.831, 0.4994, 0.5105], ["Ga", 0.0001, 0.8332, 0.5109], ["Ga", 0.9994, 0.3318, 0.5105], ["N", 0.0, 0.5, 0.4986], ["N", 0.1667, 0.8333, 0.4986], ["N", 0.0, 0.0, 0.4986], ["N", 0.1667, 0.3333, 0.4986], ["N", 0.3333, 0.6667, 0.4986], ["N", 0.3333, 0.1667, 0.4986], ["N", 0.5, 0.5, 0.4986], ["N", 0.6667, 0.8333, 0.4986], ["N", 0.5, 0.0, 0.4986], ["N", 0.6667, 0.3333, 0.4986], ["N", 0.8333, 0.6667, 0.4986], ["N", 0.8333, 0.1667, 0.4986], ["Ga", 0.0, 0.5, 0.4593], ["Ga", 0.1667, 0.8333, 0.4593], ["Ga", 0.0, 0.0, 0.4593], ["Ga", 0.1667, 0.3333, 0.4593], ["Ga", 0.3333, 0.6667, 0.4593], ["Ga", 0.3333, 0.1667, 0.4593], ["Ga", 0.5, 0.5, 0.4593], ["Ga", 0.6667, 0.8333, 0.4593], ["Ga", 0.5, 0.0, 0.4593], ["Ga", 0.6667, 0.3333, 0.4593], ["Ga", 0.8333, 0.6667, 0.4593], ["Ga", 0.8333, 0.1667, 0.4593], ["N", 0.1667, 0.6667, 0.4464], ["N", 0.3333, 1.0, 0.4464], ["N", 0.1667, 0.1667, 0.4464], ["N", 0.3333, 0.5, 0.4464], ["N", 0.5, 0.8333, 0.4464], ["N", 0.5, 0.3333, 0.4464], ["N", 0.6667, 0.6667, 0.4464], ["N", 0.8333, 1.0, 0.4464], ["N", 0.6667, 0.1667, 0.4464], ["N", 0.8333, 0.5, 0.4464], ["N", 0.0, 0.8333, 0.4464], ["N", 1.0, 0.3333, 0.4464], ["Ga", 0.1667, 0.6667, 0.4071], ["Ga", 0.3333, 1.0, 0.4071], ["Ga", 0.1667, 0.1667, 0.4071], ["Ga", 0.3333, 0.5, 0.4071], ["Ga", 0.5, 0.8333, 0.4071], ["Ga", 0.5, 0.3333, 0.4071], ["Ga", 0.6667, 0.6667, 0.4071], ["Ga", 0.8333, 1.0, 0.4071], ["Ga", 0.6667, 0.1667, 0.4071], ["Ga", 0.8333, 0.5, 0.4071], ["Ga", 0.0, 0.8333, 0.4071], ["Ga", 1.0, 0.3333, 0.4071], ["N", 0.0, 0.5, 0.3942], ["N", 0.1667, 0.8333, 0.3942], ["N", 0.0, 0.0, 0.3942], ["N", 0.1667, 0.3333, 0.3942], ["N", 0.3333, 0.6667, 0.3942], ["N", 0.3333, 0.1667, 0.3942], ["N", 0.5, 0.5, 0.3942], ["N", 0.6667, 0.8333, 0.3942], ["N", 0.5, 0.0, 0.3942], ["N", 0.6667, 0.3333, 0.3942], ["N", 0.8333, 0.6667, 0.3942], ["N", 0.8333, 0.1667, 0.3942], ["Ga", 0.0, 0.5, 0.3549], ["Ga", 0.1667, 0.8333, 0.3549], ["Ga", 0.0, 0.0, 0.3549], ["Ga", 0.1667, 0.3333, 0.3549], ["Ga", 0.3333, 0.6667, 0.3549], ["Ga", 0.3333, 0.1667, 0.3549], ["Ga", 0.5, 0.5, 0.3549], ["Ga", 0.6667, 0.8333, 0.3549], ["Ga", 0.5, 0.0, 0.3549], ["Ga", 0.6667, 0.3333, 0.3549], ["Ga", 0.8333, 0.6667, 0.3549], ["Ga", 0.8333, 0.1667, 0.3549], ["N", 0.1667, 0.6667, 0.3421], ["N", 0.3333, 1.0, 0.3421], ["N", 0.1667, 0.1667, 0.3421], ["N", 0.3333, 0.5, 0.3421], ["N", 0.5, 0.8333, 0.3421], ["N", 0.5, 0.3333, 0.3421], ["N", 0.6667, 0.6667, 0.3421], ["N", 0.8333, 1.0, 0.3421], ["N", 0.6667, 0.1667, 0.3421], ["N", 0.8333, 0.5, 0.3421], ["N", 0.0, 0.8333, 0.3421], ["N", 1.0, 0.3333, 0.3421], ["H", 0.3333, 1.0, 0.3216], ["H", 0.1667, 0.1667, 0.3216], ["H", 0.3333, 0.5, 0.3216], ["H", 0.5, 0.8333, 0.3216], ["H", 0.6667, 0.6667, 0.3216], ["H", 0.6667, 0.1667, 0.3216], ["H", 0.8333, 0.5, 0.3216], ["H", 0.0, 0.8333, 0.3216], ["H", 1.0, 0.3333, 0.3216], ["Ga", 0.9937, 0.4979, 0.0008], ["Ga", 0.163, 0.8356, 0.9996], ["Ga", 0.0127, 0.0041, 0.9988], ["Ga", 0.1685, 0.3396, 0.9991], ["Ga", 0.3364, 0.6712, 0.0001], ["Ga", 0.3168, 0.1598, 0.9981], ["Ga", 0.5034, 0.5007, 0.0007], ["Ga", 0.6704, 0.8364, 0.0001], ["Ga", 0.5, 0.9971, 0.0029], ["Ga", 0.6628, 0.328, 0.0026], ["Ga", 0.8352, 0.6645, 0.9997], ["Ga", 0.8329, 0.1653, 0.9983], ["N", 0.1627, 0.6659, 0.012], ["N", 0.3313, 0.0004, 0.0128], ["N", 0.1668, 0.1768, 0.0139], ["N", 0.3379, 0.5061, 0.0121], ["N", 0.5027, 0.834, 0.0144], ["N", 0.4941, 0.3276, 0.0138], ["N", 0.6709, 0.6689, 0.0123], ["N", 0.8422, 0.0033, 0.0112], ["N", 0.6663, 0.1635, 0.0134], ["N", 0.8278, 0.4957, 0.0137], ["N", 0.9982, 0.8318, 0.0132], ["N", 0.9989, 0.3346, 0.0122], ["Ga", 0.1661, 0.6669, 0.0517], ["Ga", 0.3325, 0.0009, 0.052], ["Ga", 0.1672, 0.1683, 0.0522], ["Ga", 0.3338, 0.5006, 0.0517], ["Ga", 0.5004, 0.833, 0.0528], ["Ga", 0.4983, 0.332, 0.0522], ["Ga", 0.6676, 0.6671, 0.0518], ["Ga", 0.8356, 0.001, 0.0511], ["Ga", 0.6671, 0.1663, 0.0525], ["Ga", 0.8327, 0.4999, 0.0526], ["Ga", 0.9998, 0.8335, 0.0521], ["Ga", 0.0001, 0.3331, 0.0516], ["N", 0.0, 0.5, 0.065], ["N", 0.1667, 0.8333, 0.065], ["N", 0.0, 0.0, 0.065], ["N", 0.1667, 0.3333, 0.065], ["N", 0.3333, 0.6667, 0.065], ["N", 0.3333, 0.1667, 0.065], ["N", 0.5, 0.5, 0.065], ["N", 0.6667, 0.8333, 0.065], ["N", 0.5, 0.0, 0.065], ["N", 0.6667, 0.3333, 0.065], ["N", 0.8333, 0.6667, 0.065], ["N", 0.8333, 0.1667, 0.065], ["Ga", 0.0, 0.5, 0.1043], ["Ga", 0.1667, 0.8333, 0.1043], ["Ga", 0.0, 0.0, 0.1043], ["Ga", 0.1667, 0.3333, 0.1043], ["Ga", 0.3333, 0.6667, 0.1043], ["Ga", 0.3333, 0.1667, 0.1043], ["Ga", 0.5, 0.5, 0.1043], ["Ga", 0.6667, 0.8333, 0.1043], ["Ga", 0.5, 0.0, 0.1043], ["Ga", 0.6667, 0.3333, 0.1043], ["Ga", 0.8333, 0.6667, 0.1043], ["Ga", 0.8333, 0.1667, 0.1043], ["N", 0.1667, 0.6667, 0.1172], ["N", 0.3333, 1.0, 0.1172], ["N", 0.1667, 0.1667, 0.1172], ["N", 0.3333, 0.5, 0.1172], ["N", 0.5, 0.8333, 0.1172], ["N", 0.5, 0.3333, 0.1172], ["N", 0.6667, 0.6667, 0.1172], ["N", 0.8333, 1.0, 0.1172], ["N", 0.6667, 0.1667, 0.1172], ["N", 0.8333, 0.5, 0.1172], ["N", 0.0, 0.8333, 0.1172], ["N", 1.0, 0.3333, 0.1172], ["Ga", 0.1667, 0.6667, 0.1565], ["Ga", 0.3333, 1.0, 0.1565], ["Ga", 0.1667, 0.1667, 0.1565], ["Ga", 0.3333, 0.5, 0.1565], ["Ga", 0.5, 0.8333, 0.1565], ["Ga", 0.5, 0.3333, 0.1565], ["Ga", 0.6667, 0.6667, 0.1565], ["Ga", 0.8333, 1.0, 0.1565], ["Ga", 0.6667, 0.1667, 0.1565], ["Ga", 0.8333, 0.5, 0.1565], ["Ga", 0.0, 0.8333, 0.1565], ["Ga", 1.0, 0.3333, 0.1565], ["N", 0.0, 0.5, 0.1694], ["N", 0.1667, 0.8333, 0.1694], ["N", 0.0, 0.0, 0.1694], ["N", 0.1667, 0.3333, 0.1694], ["N", 0.3333, 0.6667, 0.1694], ["N", 0.3333, 0.1667, 0.1694], ["N", 0.5, 0.5, 0.1694], ["N", 0.6667, 0.8333, 0.1694], ["N", 0.5, 0.0, 0.1694], ["N", 0.6667, 0.3333, 0.1694], ["N", 0.8333, 0.6667, 0.1694], ["N", 0.8333, 0.1667, 0.1694], ["Ga", 0.0, 0.5, 0.2087], ["Ga", 0.1667, 0.8333, 0.2087], ["Ga", 0.0, 0.0, 0.2087], ["Ga", 0.1667, 0.3333, 0.2087], ["Ga", 0.3333, 0.6667, 0.2087], ["Ga", 0.3333, 0.1667, 0.2087], ["Ga", 0.5, 0.5, 0.2087], ["Ga", 0.6667, 0.8333, 0.2087], ["Ga", 0.5, 0.0, 0.2087], ["Ga", 0.6667, 0.3333, 0.2087], ["Ga", 0.8333, 0.6667, 0.2087], ["Ga", 0.8333, 0.1667, 0.2087], ["N", 0.1667, 0.6667, 0.2215], ["N", 0.3333, 1.0, 0.2215], ["N", 0.1667, 0.1667, 0.2215], ["N", 0.3333, 0.5, 0.2215], ["N", 0.5, 0.8333, 0.2215], ["N", 0.5, 0.3333, 0.2215], ["N", 0.6667, 0.6667, 0.2215], ["N", 0.8333, 1.0, 0.2215], ["N", 0.6667, 0.1667, 0.2215], ["N", 0.8333, 0.5, 0.2215], ["N", 0.0, 0.8333, 0.2215], ["N", 1.0, 0.3333, 0.2215], ["H", 0.3333, 1.0, 0.242], ["H", 0.1667, 0.1667, 0.242], ["H", 0.3333, 0.5, 0.242], ["H", 0.5, 0.8333, 0.242], ["H", 0.6667, 0.6667, 0.242], ["H", 0.6667, 0.1667, 0.242], ["H", 0.8333, 0.5, 0.242], ["H", 0.0, 0.8333, 0.242], ["H", 1.0, 0.3333, 0.242], ["O", 0.0418, 0.9068, 0.919], ["O", 0.0947, 0.6124, 0.7045], ["O", 0.4848, 0.2608, 0.8303], ["O", 0.3996, 0.2253, 0.9619], ["O", 0.411, 0.1828, 0.5971], ["B", 0.5273, 0.3513, 0.9631], ["O", 0.9429, 0.3706, 0.8243], ["O", 0.8398, 0.8674, 0.896], ["O", 0.6416, 0.8463, 0.9651], ["O", 0.6941, 0.5651, 0.7165], ["O", 0.722, 0.3633, 0.5999], ["B", 0.0442, 0.513, 0.6855], ["B", 0.6248, 0.7534, 0.6575], ["O", 0.0466, 0.3527, 0.9265], ["O", 0.5712, 0.6671, 0.7363], ["B", 0.4659, 0.9516, 0.7065], ["O", 0.2025, 0.2941, 0.6688], ["B", 0.5026, 0.7214, 0.8685], ["B", 0.6936, 0.5454, 0.7846], ["B", 0.2327, 0.1554, 0.7331], ["O", 0.6385, 0.8263, 0.8722], ["O", 0.2891, 0.137, 0.6751], ["O", 0.8431, 0.6642, 0.5974], ["O", 0.092, 0.744, 0.6022], ["O", 0.9443, 0.1007, 0.8267], ["B", 0.3093, 0.581, 0.9044], ["B", 0.7197, 0.8818, 0.9429], ["B", 0.5074, 0.3686, 0.8145], ["B", 0.897, 0.9009, 0.6516], ["B", 0.3388, 0.8419, 0.9612], ["O", 0.0734, 0.0339, 0.797], ["O", 0.5382, 0.9314, 0.6449], ["B", 0.1472, 0.0543, 0.7744], ["B", 0.3812, 0.4904, 0.7956], ["O", 0.175, 0.9611, 0.7621], ["O", 0.7062, 0.1092, 0.8069], ["O", 0.8043, 0.3432, 0.9129], ["O", 0.2942, 0.4886, 0.9242], ["O", 0.0011, 0.2055, 0.7852], ["O", 0.0182, 0.2821, 0.6416], ["B", 0.2725, 0.2333, 0.6592], ["Al", 0.4412, 0.2043, 0.6979], ["O", 0.5158, 0.5387, 0.6001], ["O", 0.1984, 0.1809, 0.7602], ["O", 0.3227, 0.256, 0.6334], ["O", 0.3909, 0.0883, 0.8767], ["O", 0.5778, 0.7391, 0.6818], ["O", 0.2555, 0.7714, 0.6381], ["B", 0.9051, 0.4859, 0.9046], ["O", 0.1679, 0.9306, 0.6331], ["B", 0.1129, 0.8171, 0.7643], ["O", 0.1009, 0.4224, 0.6844], ["B", 0.0859, 0.9687, 0.6181], ["B", 0.8806, 0.5653, 0.6608], ["B", 0.1254, 0.5901, 0.8777], ["O", 0.2018, 0.6105, 0.9003], ["O", 0.4511, 0.8378, 0.7147], ["Al", 0.8805, 0.2072, 0.8129], ["O", 0.6309, 0.3084, 0.9631], ["O", 0.4307, 0.6454, 0.8908], ["Al", 0.9947, 0.5279, 0.8367], ["O", 0.5723, 0.8647, 0.8107], ["B", 0.4255, 0.2367, 0.6221], ["B", 0.1399, 0.37, 0.6583], ["B", 0.5006, 0.7293, 0.8183], ["O", 0.929, 0.6264, 0.8247], ["O", 0.5508, 0.4796, 0.9658], ["B", 0.0097, 0.1094, 0.804], ["B", 0.9194, 0.5776, 0.951], ["Al", 0.8983, 0.3168, 0.9431], ["O", 0.315, 0.6296, 0.6021], ["O", 0.7566, 0.8188, 0.6477], ["O", 0.6606, 0.8854, 0.9187], ["O", 0.2687, 0.4575, 0.78], ["O", 0.6386, 0.7937, 0.5973], ["B", 0.4152, 0.0914, 0.9018], ["B", 0.9473, 0.6786, 0.6125], ["B", 0.5617, 0.01, 0.6233], ["B", 0.9394, 0.678, 0.7999], ["O", 0.3965, 0.3839, 0.8065], ["O", 0.4601, 0.9806, 0.9643], ["Al", 0.4809, 0.6907, 0.7111], ["O", 0.1594, 0.6161, 0.8523], ["O", 0.482, 0.0679, 0.6995], ["B", 0.0172, 0.271, 0.615], ["B", 0.1913, 0.4404, 0.7103], ["O", 0.6719, 0.2603, 0.8715], ["Al", 0.1233, 0.9857, 0.6908], ["O", 0.1466, 0.3808, 0.6004], ["O", 0.3441, 0.7265, 0.9649], ["O", 0.8563, 0.9069, 0.9434], ["O", 0.0702, 0.7575, 0.7886], ["B", 0.6777, 0.4923, 0.6938], ["B", 0.1743, 0.3991, 0.9381], ["B", 0.7124, 0.8604, 0.8954], ["B", 0.2363, 0.5026, 0.6156], ["O", 0.9711, 0.5151, 0.8808], ["B", 0.5657, 0.6694, 0.6099], ["O", 0.4484, 0.6827, 0.8439], ["O", 0.9688, 0.9622, 0.6273], ["O", 0.3207, 0.5421, 0.7071], ["O", 0.1534, 0.8498, 0.6987], ["B", 0.6802, 0.2563, 0.8972], ["O", 0.9278, 0.5831, 0.9233], ["O", 0.5199, 0.0112, 0.838], ["O", 0.1438, 0.0245, 0.9723], ["O", 0.8944, 0.6652, 0.9649], ["O", 0.5188, 0.6858, 0.636], ["O", 0.9446, 0.6506, 0.6387], ["O", 0.335, 0.0413, 0.9249], ["O", 0.8287, 0.6559, 0.784], ["B", 0.9151, 0.8945, 0.9193], ["Al", 0.4098, 0.7743, 0.629], ["B", 0.6443, 0.2618, 0.6181], ["O", 0.2097, 0.8375, 0.9605], ["O", 0.2341, 0.497, 0.6422], ["O", 0.9204, 0.1782, 0.5984], ["O", 0.1203, 0.0787, 0.7181], ["O", 0.8072, 0.1753, 0.9628], ["O", 0.1186, 0.0009, 0.5915], ["O", 0.4727, 0.9313, 0.6013], ["Al", 0.1445, 0.3144, 0.7636], ["O", 0.1858, 0.3559, 0.9633], ["Al", 0.1677, 0.9558, 0.9424], ["O", 0.6591, 0.1461, 0.6188], ["B", 0.5993, 0.9959, 0.819], ["O", 0.5616, 0.1699, 0.9137], ["B", 0.6266, 0.5842, 0.7383], ["Al", 0.4912, 0.137, 0.9478], ["O", 0.1033, 0.7378, 0.7424], ["O", 0.5477, 0.2692, 0.6348], ["B", 0.1167, 0.7399, 0.715], ["O", 0.9445, 0.4759, 0.9629], ["O", 0.5766, 0.361, 0.6886], ["O", 0.9396, 0.486, 0.6682], ["O", 0.1228, 0.3546, 0.7305], ["Al", 0.5189, 0.1563, 0.85], ["O", 0.6422, 0.4636, 0.8067], ["O", 0.477, 0.6289, 0.7999], ["O", 0.3682, 0.2118, 0.7277], ["O", 0.6168, 0.5143, 0.7617], ["O", 0.7746, 0.5654, 0.6731], ["B", 0.1794, 0.8167, 0.6267], ["O", 0.9679, 0.9243, 0.6741]]}, "definitions": "The barrier for holes is the channel's valence edge less the insulator's, and that for electrons is the insulator's conduction edge less the channel's. By our own rule, the glass's valence edge passes over one filled level for every 20 anions, which in oxides usually puts it 0.2 to 0.7 eV under the highest, and with nitrogen can put it further. Its conduction edge passes over up to as many empty levels that are spread over fewer than ten atoms.", "run_times": ["r²SCAN and HSE06 on the channel's crystal (4 atoms): 11 s on 16 vCPUs (Intel Xeon).", "melt, quench and vibrations of the glass with PET-MAD, 6 runs (125 atoms): 2,141 to 2,921 s each on 4 vCPUs (AMD EPYC).", "r²SCAN relaxation of the glass in the DFT code, 6 runs (125 atoms): 354 to 1,582 s each on 16 vCPUs (AMD EPYC, Intel Xeon).", "levels of the glass in the DFT code, once with HSE06 and twice with dielectric-dependent PBE0, 6 runs (125 atoms): 179 to 398 s each on 16 vCPUs (AMD EPYC, Intel Xeon).", "melt and quench of the insulator on the channel with PET-MAD, 10 runs (312 atoms): 1,239 to 1,897 s each on 16 vCPUs (AMD EPYC).", "r²SCAN relaxation of the stack in the DFT code, 10 runs (402 atoms): 391 to 921 s each on 16 vCPUs (AMD EPYC)."]}